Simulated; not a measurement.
{"formula": "Nb2Fe3Cu", "space_group": "P6_3/mmc", "property": "plasma frequency and Fermi velocity", "method": {"name": "r²SCAN", "program": "The DFT code and BoltzTraP2 26.3.1", "known_error": "In our tests on 28 metals, its plasma frequencies missed the measured ones by 13% in the median and were mostly too high, most of all in the magnets Fe and FeSn, at 1.7 and 2.6 times the measured."}, "notes": ["BoltzTraP2 interpolated the bands from 1680 irreducible k-points. The sums over the Fermi surface are at 300 K, without spin–orbit coupling. The plasma frequency is Drude's, unscreened. All electrons are taken to have one mean free path λ, which isn't calculated. Correlations that make electrons heavier are left out.", "These are the figures of the magnetic order that is given, and can change much with that order.", "The remaining notes are on the crystal's structure and ground state.", "r²SCAN puts the magnetic metals Cr, Fe and Co too low in energy beside many of their compounds, so one that has been made can seem unstable, most of all where that element is among its competing phases.", "r²SCAN can give a metal moments that are too large, or that the real one lacks, and can choose the wrong order."], "structure": {"cell": {"a": 4.817, "c": 8.047}, "sites": [["Nb", "4f", "1/3", "2/3", 0.06], ["Fe", "6h", 0.8305, 0.661, 0.25], ["Cu", "2a", 0, 0, 0]], "relaxed_in": "r²SCAN", "starting_structure": "a calculated one from the Alexandria database"}, "values": {"plasma_frequency_eV": 2.51, "rms_fermi_velocity_1e5_m_per_s": 1.96, "resistivity_times_mean_free_path_1e-16_ohm_m2": 16.6, "lowest_plasma_frequency_eV": 2.15, "highest_plasma_frequency_eV": 2.67, "resistivity_times_mean_free_path_along_best_axis_1e-16_ohm_m2": 15.7, "resistivity_times_mean_free_path_along_worst_axis_1e-16_ohm_m2": 19.1}, "ground_state": {"method": "r²SCAN", "program": "dft", "energy_above_hull_meV_per_atom": 19, "magnetic_order": "antiferromagnetic"}, "notes_on_the_results": {"notes": ["The plasma frequency is 2.67 eV in the ab plane and 2.15 along c, with a root mean square of 2.51. On their own k-mesh, these sums have 0.85 states per eV and atom at the Fermi level.", "The resistivity times λ is 15.7 × 10⁻¹⁶ Ω m² in the ab plane and 19.1 along c, with a harmonic mean of 16.6."]}, "run_times": {"this_property": ["r²SCAN single point with band energies, 13 runs (12 atoms, 600 k-points, spin-polarised): from 22 s (bands at 56 k-points) to 85 s (bands at 320 k-points) on 16 vCPUs, summing to 14 min.", "BoltzTraP2, band interpolation and Boltzmann transport, 5 runs (12 atoms, 18 bands): from 6 s (56 irreducible k-points) to 36 s (1,680 irreducible k-points) on 4 vCPUs (Intel Xeon), summing to 69 s.", "Together these used 3.8 vCPU-hours."]}}